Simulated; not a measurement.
{"formula": "YFeTeO6", "space_group": "P-31c", "property": "magnetic ground state among collinear orders", "method": {"name": "r²SCAN+U (U = 2.5 eV on Fe)", "program": "dft", "known_error": "On oxides and halides with a U in our tests, it told rightly whether a magnet has a net moment or is an antiferromagnet in 158 of 184, missed measured ordered moments by 0.3 μB on average, and gave an order to 10 of 11 that really have none. Its competing phases and elements may have used one too. Put on one zero, their energies agreed within 0.13 meV per atom in nine of ten, but about one magnetic run in fifty ended in another state."}, "notes": ["The moments are spins alone, and a site's is that within a sphere whose radius is about 0.4 of its atom's shortest bond.", "The values with spin–orbit coupling rest on a further run, with no atom moved and the spins started along c. All the others leave it out.", "In our tests on oxides, the gap in r²SCAN with a U missed measured ones by 0.5 eV on average, and was about as often too wide as too narrow.", "The nearest spins form triangles, whose three spins can't all be opposed. So a non-collinear order, which this search leaves out, may be lower."], "caution": "Some of these results are doubtful; see the notes after them.", "values": {"magnetic_order": "antiferromagnetic", "kind_of_order_is_decided_in_this_method": true, "net_moment_μB_per_formula_unit": 0.0, "site_moments_μB": {"Fe": [4.02, -4.02], "O": [0.09, -0.09]}, "with_spin_orbit": {"sizes_of_spin_moments_μB": {"Fe": 4.02}}, "without_it_on_the_same_k_points": {"sizes_of_spin_moments_μB": {"Fe": 4.02}}, "list_of_orders": [{"order": "the ground state's order (spins opposed in 2/3 of the Fe–Fe pairs at 5.16 Å and 1/3 at 5.70 Å)", "energy_meV_per_magnetic_atom": -1.4}, {"order": "spins opposed in 2/3 of the Fe–Fe pairs at 5.16 Å and half at 5.70 Å", "energy_meV_per_magnetic_atom": -0.9}, {"order": "spins opposed in none of the Fe–Fe pairs at 5.16 Å and all at 5.70 Å", "energy_meV_per_magnetic_atom": -0.7}, {"order": "spins opposed in 2/3 of the Fe–Fe pairs at 5.16 Å and 2/3 at 5.70 Å", "energy_meV_per_magnetic_atom": -0.5}, {"order": "parallel spins", "energy_meV_per_magnetic_atom": 0}]}, "structure": {"cell": {"a": 5.164, "c": 9.707}, "sites": [["Y", "2b", 0, 0, 0], ["Fe", "2c", "1/3", "2/3", 0.25], ["Te", "2d", "2/3", "1/3", 0.25], ["O", "12i", 0.0146, 0.3679, 0.6393]], "relaxed_in": "r²SCAN+U (U = 2.5 eV on Fe)", "starting_structure": "a guess, made by putting other elements into another crystal's structure, and relaxing or resizing it with learned potentials"}, "ground_state": {"method": "r²SCAN+U", "program": "dft", "energy_above_hull_meV_per_atom": 0}, "notes_on_the_results": {"notes": ["By their coarse meshes of k-points, the list's energies can be several meV off.", "Spins are opposed in 2/3 of the Fe–Fe pairs at 5.16 Å and in 1/3 at 5.70 Å. The spins form (100) layers 1.5 to 3.0 Å apart, two up and two down.", "This is the lowest state found from seven collinear starts. The list's distances and energies, per Fe, are from rougher runs with fewer k-points, on the structure relaxed from parallel spins. With the full k-points, and relaxed only where that promised a gain, this state lies 1.4 meV per Fe below parallel spins. Relaxing this order promised next to no gain, so its structure is the one to which the parallel start relaxed. The list leaves out further states, from −0.4 up."]}}